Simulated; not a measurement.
{"formula": "TaI2Cl3", "space_group": "P-1", "property": "point defect", "of": {"defect": "I vacancy", "site": ["I", "2i", 0.4962, 0.6072, 0.3456]}, "method": {"name": "DD-RSH-CAM supercell at one k-point, with the atoms held where r²SCAN+rVV10 left them after a search in PBEsol, and corrected for its size", "program": "VASP 6.6.1, with our DFT code for the band gap and the permittivities, our DFT code for the search for higher spins, and pydefect 0.10.1 for the correction", "known_error": "Seven anion vacancies' levels were 0.2 eV from measured ones on average."}, "notes": ["Only the nearest neighbours are listed, so longer bonds may be left out.", "The remaining notes are on the crystal's structure and ground state.", "With spin–orbit coupling a gap in r²SCAN+rVV10 is usually too narrow, so it needn't be nearer the real one than the gap without."], "caution": "Some of these results are doubtful; see the notes after them.", "structure": {"cell": {"a": 6.223, "b": 6.971, "c": 10.429, "alpha": 109.41, "beta": 91.84, "gamma": 112.48}, "sites": [["Ta", "2i", 0.1092, 0.2384, 0.2195], ["I", "2i", 0.2911, 0.1741, 0.9622], ["I", "2i", 0.4962, 0.6072, 0.3456], ["Cl", "2i", 0.0983, 0.783, 0.6057], ["Cl", "2i", 0.0779, 0.5803, 0.8567], ["Cl", "2i", 0.2706, 0.0045, 0.2522]], "relaxed_in": "r²SCAN+rVV10", "starting_structure": "a calculated one from the Open Quantum Materials Database"}, "values": {"host_band_gap_eV": 3.34, "stable_charges": [1, 0, -1], "further_charges_may_be_stable": true, "transition_levels": [{"charges": "+1/0", "above_valence_band_eV": 1.82, "below_conduction_band_eV": 1.51}, {"charges": "0/-1", "above_valence_band_eV": null, "below_conduction_band_eV": null}]}, "ground_state": {"method": "r²SCAN+rVV10", "program": "our DFT code", "energy_above_hull_meV_per_atom": 15, "magnetic_order": "none"}, "notes_on_the_results": {"notes": ["Charges from +1 to −1 were calculated, in a supercell of 48 atoms whose images lie 12.0 Å apart. There, at one mean-value k-point, away from Γ, VASP relaxed six defect structures with PBEsol, and then, with r²SCAN+rVV10, the best at each charge that the defect held. A relaxation stops, often at its first step in the second functional, once it is predicted to gain under 4 meV more in the first or 8 meV in the second, and that gain is counted. One that runs out of steps may have up to 50 meV left. The size correction (after Kumagai and Oba) uses a static permittivity of 4.9 to 8.1 by axis. Of two sites it is on the one that is lowest at a charge of +1, by 0.26 eV in PBEsol. Its other charges were started only there, and on another site its levels may differ.", "VASP then ran DD-RSH-CAM on four of the defect's structures and on the perfect cell, with the atoms held. Those are the states that were stable in r²SCAN or might become so, and the hybrid hasn't tested any other charge. The valence-band top is the perfect cell's highest level, moved by r²SCAN's step from its k-point to the true top, and the gap of 3.3 eV is DD-RSH-CAM's by our DFT code. These values leave out spin–orbit coupling, which narrows the ground state's gap by 0.23 eV. DD-RSH-CAM's share of exact exchange falls from 100% at short range to 23% at long range, which is the inverse of the crystal's electronic permittivity, and is half way between at 0.4 Å. Where a band edge is made of d levels whose shell isn't full, DD-RSH-CAM's gap can be far too wide: by 1 to 3 eV in the monoxides from MnO to NiO (Liu et al., 2020, J. Phys.: Condens. Matter 32, 015502). In our tests it is 0.7 eV too wide in TiO₂, whose shell is empty, and in LiCoO₂, whose cobalt has no moment, it is 6.5 eV where HSE06 gives 4.2.", "As the Fermi level rises through the gap, the defect's charge goes from +1 to 0, then −1. (+1/0) lies 1.82 eV above the valence-band top and 1.51 eV below the conduction-band bottom.", "At a charge of +1, one Cl atom nearby moves 1.2 Å towards the site, and then has 1 Ta at 2.22 Å, while one other Cl atom moves 1.2 Å towards the site. At a charge of 0, with one unpaired electron and 84% of the atoms' spin on one Ta, one Cl atom nearby moves 1.0 Å towards the site, and then has 1 Ta at 2.26 Å, while one other Cl atom moves 0.8 Å towards the site. At a charge of −1, its nearest Ta (at first 2.64 Å away) moves about 0.7 Å outwards.", "Where a closed shell's last filled and first empty orbitals lay close in energy and were at least partly localised, our DFT code relaxed it in r²SCAN+rVV10 both without spin and as a triplet. For the charge of −1, where they lay 0.34 eV apart, the triplet puts an electron into the conduction band, and so isn't counted as a state of the defect; its total energy is 0.20 eV higher than the closed shell's. Our DFT code then ran DD-RSH-CAM on both spins, each held at its own structure in r²SCAN+rVV10. In DD-RSH-CAM the triplet at −1 is 0.37 eV higher than the closed shell. At the closed shell's structure instead, the triplet lies 0.77 eV higher than the closed shell. No state with opposed spins and no net moment was sought.", "No starting structure put a second electron into the first one's distortion, so a state with two may lie lower than any here, which would deepen its level or add one.", "At one or more charges, the potentials at the distant atoms, on which the correction for the supercell's size is aligned, disagree among themselves. So that correction is unusually uncertain there, and the values that it's likeliest to spoil aren't given.", "The remaining notes are on the crystal's structure and ground state.", "The crystal's relaxation moved far from the starting structure.", "In our tests on crystals of molecules, so narrow a gap in r²SCAN+rVV10 was typically 25 to 40% narrower than HSE06's."]}, "run_times": {"this_property": ["Our DFT code, r²SCAN DFPT permittivity and Born charges with their ground state (12 atoms, 48 k-points, further k-points of its own for the field's response): 29 s on 16 vCPUs (Intel Xeon).", "Our DFT code, RPA@r²SCAN dielectric matrix at one q-point with its ground state (12 atoms, 4 k-points, 1,617 empty bands, 150 eV screening cutoff): 97 s on 16 vCPUs (Intel Xeon).", "Our DFT code, DD-RSH-CAM single point (12 atoms, 24 k-points): 2.6 min on 16 vCPUs (Intel Xeon).", "Our DFT code, DD-RSH-CAM's screened stand-in single point with band energies (12 atoms, 24 k-points, bands at 3 k-points): 2.1 min on 16 vCPUs (Intel Xeon).", "Our DFT code, r²SCAN single point (12 atoms, 24 k-points): 11 s on 4 vCPUs (Intel Xeon).", "Our DFT code, r²SCAN single point (12 atoms, 120 k-points): 15 s on 16 vCPUs (Intel Xeon).", "Our DFT code, r²SCAN single point with band energies, 2 runs (12 atoms, 24 k-points): 10 s (bands at 38 k-points) and 11 s (bands at 77 k-points) on 16 vCPUs (Intel Xeon).", "Our DFT code, r²SCAN single point with band energies, 2 runs (12 atoms): 17 s (24 k-points, bands at 15 k-points) and 36 s (60 k-points, bands at 4 k-points) on 4 vCPUs (Intel Xeon).", "Our DFT code, HSE06 single point with band energies (12 atoms, 24 k-points, bands at 3 k-points): 4.4 min on 16 vCPUs (Intel Xeon).", "Our DFT code, r²SCAN DFPT Γ-point phonons, permittivity and Born charges with their ground state (12 atoms, 48 k-points, further k-points of its own for the field's response): 78 s on 16 vCPUs (Intel Xeon).", "pydefect, finite-size charge corrections, 14 runs: 2 to 4 s each on 4 vCPUs, summing to 34 s.", "Our DFT code, r²SCAN+rVV10 relaxation of a supercell's atoms, to compare its spins, 2 runs (47 atoms, 1 k-point): 2.2 min (3 steps) and 12 min (spin-polarised, 6 steps) on 4 vCPUs (Intel Xeon).", "Our DFT code, DD-RSH-CAM single point of a supercell, to compare its spins, 3 runs (47 atoms, 1 k-point): from 2.1 min to 43 min (spin-polarised) on 4 vCPUs (Intel Xeon), summing to 62 min.", "Its runs, timed or not, include those on the perfect crystal, and the semilocal search for the defect's structures."]}}